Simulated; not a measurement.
{"formula": "Ca4PS2Cl", "space_group": "I4/mmm", "property": "refractive index and optical absorption", "method": {"name": "r²SCAN by independent particles, moved to HSE06's gap, without excitons, local fields, phonons or spin–orbit coupling", "program": "dft", "known_error": "In our tests on 54 crystals with direct gaps over 1.2 eV, it missed the refractive index measured below the gap by 3% on average, while Abbe numbers were about a quarter too high, and absorption near the edge was often only half the measured."}, "notes": ["The onsets share the error of HSE06's gap. In our tests on 150 semiconductors to which it gave 1 to 4 eV, HSE06 missed the measured gap by 0.3 eV on average, and was up to about 1 eV too narrow in ionic ones.", "Coordinates of k are in the reciprocal axes of the conventional cell.", "The remaining notes are on the crystal's structure and ground state.", "The gap in r²SCAN is typically 20 to 30% too narrow, by our tests."], "structure": {"cell": {"a": 5.725, "c": 11.644}, "sites": [["Ca", "4c", 0, 0.5, 0], ["Ca", "4e", 0, 0, 0.2363], ["P", "2a", 0, 0, 0], ["S", "4d", 0, 0.5, 0.25], ["Cl", "2b", 0, 0, 0.5]], "relaxed_in": "r²SCAN", "starting_structure": "a calculated one from the Alexandria database"}, "values": {"refractive_index_at_long_wavelengths": 2.24, "electronic_permittivity": 5.03, "refractive_index_at_589_nm": 2.42, "refractive_index_at_589_nm_by_polarisation": {"across c": 2.4, "along c": 2.47}, "birefringence_at_long_wavelengths": 0.022, "birefringence_at_589_nm": 0.071, "abbe_number": null, "onset_of_direct_absorption_at_1_per_μm_eV": 2.41, "onset_above_band_gap_eV": 0.07, "onset_of_direct_absorption_at_10_per_μm_eV": 3.03, "direct_absorption_at_589_nm_per_μm": 0, "efficiency_of_an_ideal_solar_cell_0.5_μm_thick_by_direct_absorption_percent": 13.6}, "ground_state": {"method": "r²SCAN", "program": "dft", "energy_above_hull_meV_per_atom": 10, "magnetic_order": "none"}, "notes_on_the_results": {"notes": ["Every transition is moved up by 0.53 eV, which makes the least direct gap 2.37 eV, as in HSE06. The band gap in HSE06 is 2.34 eV, and without phonons nothing is absorbed between the two.", "The transition across r²SCAN's least direct gap, at the zone-boundary point k = (0, 0, 1), is weak: its Kane energy 2|p|²/m is 0.93 eV, as a mean over polarisations (0.00 across c and 2.8 along c). Several states lie at each end, and the Kane energy is summed over those at one end. The first transition at that point whose mean Kane energy is 1 eV or more lies 0.56 eV higher.", "Some polarisation reaches 1 per μm at 2.37 eV, and at 2.57 eV all of them do, a spread of 0.21 eV. By axis, it is first reached at 2.57 eV across c and 2.37 eV along c.", "Up to 9 eV, the mean ε₂, smoothed by 0.1 eV, has peaks of 5.6 at 6.3 eV, 6.5 at 7.0 eV and 5.8 at 8.0 eV.", "The mean index rises by 0.2275 from 656 to 486 nm, for an Abbe number of 6.3, which doesn't count, since the crystal absorbs at or near those wavelengths.", "Sunlight (AM1.5G) offers 8.4 mA/cm² above the band gap of 2.34 eV, of which a film 500 nm thick on a mirror, with no reflection at its front, absorbs 7.3. With only the radiative loss of a perfect absorber with that gap, a film's efficiency would be 13.6%."]}, "run_times": {"this_property": ["HSE06 single point with band energies (8 atoms, 75 k-points, bands at 3 k-points): 17 s on 16 vCPUs (Intel Xeon).", "r²SCAN single point with independent-particle optics (8 atoms, 5×5×5 k-mesh, 88 bands, k·p interpolation between the k-points): 40 s on 4 vCPUs (Intel Xeon).", "r²SCAN single point with independent-particle optics (8 atoms, 5×5×5 k-mesh, 1 k-point for the optics, 35 empty bands): 11 s on 4 vCPUs (Intel Xeon).", "Together these used 7.9 vCPU-minutes."]}}